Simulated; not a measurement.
{"material": "amorphous Fe₇₉B₁₃P₈", "nominal_atomic_percent": {"B": 13.0, "Fe": 79.0, "P": 8.0}, "how_its_cells_were_made": "The learned potential PET-OMat-S 1.0 cooled 4 melts of about 100 atoms (starting temperature 2200 to 2700 K) at 60 to 73 K/ps, with its pressure corrected to DFT's, to 45% of their starting temperature, and then to 300 K in a few ps. VASP, in r²SCAN at one k-point, with collinear spin from a ferromagnetic start, then relaxed each glass's atoms and volume at 0 K. So fast a quench leaves more disorder than a real glass has, and the composition may really crystallise or unmix.", "cell": "Number 1 of 4. One cell's values scatter about the glass's.", "atoms_in_the_cell": {"B": 12, "Fe": 77, "P": 8}, "structure": {"method": "A learned potential's quench, relaxed in r²SCAN by VASP.", "cubic_cell_side_angstrom": 10.266, "positions_angstrom": {"B": [[0.15, 4.39, 7.78], [7.17, 3.35, 6.13], [6.77, 5.74, 8.7], [8.62, 1.79, 8.97], [2.61, 5.28, 10.05], [0.02, 4.91, 1.19], [8.22, 2.68, 2.03], [8.92, 1.37, 2.88], [1.5, 8.37, 7.2], [2.03, 1.47, 9.78], [4.69, 10.21, 5.43], [10.03, 3.97, 4.25]], "Fe": [[9.19, 3.97, 6.18], [5.31, 6.63, 5.07], [7.29, 1.52, 0.42], [9.39, 8.93, 4.56], [2.81, 9.75, 6.21], [8.77, 4.75, 2.6], [1.33, 3.95, 5.87], [2.29, 4.58, 8.12], [6.3, 9.19, 4.2], [3.86, 8.55, 4.43], [3.26, 6.99, 6.58], [3.75, 0.35, 9.95], [1.65, 9.47, 0.14], [2.39, 1.59, 1.6], [9.21, 10.05, 8.59], [4.01, 3.34, 3.0], [4.44, 5.83, 8.73], [1.14, 3.35, 9.99], [1.77, 0.11, 4.16], [0.05, 2.92, 2.25], [8.04, 2.85, 4.21], [0.38, 0.43, 2.32], [6.84, 5.9, 1.88], [10.27, 1.24, 0.03], [1.38, 7.93, 5.09], [3.15, 5.46, 4.27], [0.17, 10.13, 6.33], [7.49, 9.21, 0.09], [6.49, 3.62, 2.17], [6.64, 1.29, 2.88], [8.24, 7.22, 3.44], [2.9, 9.35, 2.15], [0.28, 5.5, 9.49], [5.56, 3.48, 4.82], [6.92, 0.49, 8.42], [1.92, 2.72, 3.86], [5.38, 9.8, 1.45], [7.45, 5.09, 4.68], [6.25, 1.23, 5.6], [6.03, 7.0, 10.26], [8.39, 1.72, 6.8], [1.53, 0.13, 8.25], [7.76, 3.64, 8.3], [9.71, 6.16, 4.99], [6.19, 5.24, 6.84], [0.18, 2.3, 7.89], [5.39, 8.58, 6.66], [2.88, 2.21, 7.9], [4.66, 0.53, 7.54], [4.86, 2.03, 1.27], [6.06, 4.17, 10.02], [8.31, 9.66, 2.39], [7.51, 7.32, 5.77], [0.88, 6.23, 6.95], [0.48, 8.3, 2.7], [3.75, 7.91, 0.28], [3.38, 8.76, 8.3], [1.6, 6.65, 1.04], [7.39, 7.83, 8.28], [3.8, 4.44, 6.31], [2.16, 4.18, 1.66], [9.61, 8.02, 6.86], [4.31, 5.28, 1.12], [8.71, 5.86, 7.61], [8.18, 5.57, 10.13], [4.67, 7.31, 2.5], [9.38, 6.95, 1.31], [9.87, 7.71, 9.19], [3.58, 3.37, 9.92], [10.14, 1.85, 4.74], [7.8, 9.58, 6.47], [4.28, 0.77, 3.51], [8.98, 3.35, 0.19], [2.04, 7.03, 8.9], [0.84, 5.43, 3.2], [3.77, 1.98, 5.51], [5.48, 2.93, 7.35]], "P": [[8.17, 0.55, 4.58], [9.72, 9.25, 0.68], [5.3, 5.21, 3.32], [6.76, 8.09, 2.0], [5.35, 1.95, 9.35], [2.44, 7.22, 3.08], [1.64, 1.56, 6.1], [5.47, 8.98, 9.13]]}}, "density": {"method": "The volume that VASP's r²SCAN gave after the learned potential's quench.", "known_error": "Against 31 measured amorphous metals it was 3% high on average, and its root-mean-square error in a change was 9%.", "g_per_cm3": 7.18}}